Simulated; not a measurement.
{"film": "NbSi2", "face": "NbSi₂(10-12)", "precursor": "Nb(CH3)3Cl2", "co_reactants": ["Si3H8"], "about": "A calculated cycle of thermal atomic layer deposition (ALD), in growth on one face of the film itself, so it says nothing of nucleation on another material. Its values are calculated, and use a measurement only where they say so. The precursor and the process may never have been tried, and volatility wasn't calculated. * marks an adsorbed species, (g) a gas and (s) a solid. Formulas show which atoms are joined, and no multiple bonds.", "caveat": "In rev-vdW-DF2's tests of this slab with Cl, CO and an adatom, a finer k-mesh than the energies' moved an energy of adsorption by up to 0.006 eV (0.5%), a wider cell (where the site was the same) by 0.01 eV (1.0%), and more held layers by 0.03 eV (2.5%), where the percentages are of those energies' mean size.", "series": ["Thermal ALD on NbSi₂(10-12) with Si3H8, in which the metal's precursor changes", "Thermal ALD on NbSi₂(10-12) from Nb(CH3)3Cl2, in which the co-reactant changes", "Thermal ALD from Nb(CH3)3Cl2 and Si3H8, in which the film or its face changes"], "method": {"slab": "The slab was cut from the crystal at rev-vdW-DF2's lattice (a = 4.810, c = 6.607 Å), and is 7.6 Å thick, with its lowest 52% of atoms held and Si outermost. In rev-vdW-DF2 it had the lowest surface energy, by only 1 to 3%, of 24 endings of 6 low-index faces that aren't polar, each in its smallest cell, at chemical potentials midway between those of the film's equilibria with its two neighbouring solids.", "dft": "Plane-wave PAW DFT in our DFT code. Each adsorbed fragment and each step was calculated alone on a slab about 11 to 14 Å wide. Learned potentials proposed poses and paths, and rev-vdW-DF2 gave the structures and the adsorbates' harmonic vibrations. r²SCAN+rVV10, optB88-vdW and RPBE are single points on those. optB88-vdW is close kin to rev-vdW-DF2, so their agreement shows little. RPBE has no dispersion, and can leave a molecule unbound on those structures, which acts as a false barrier to its landing, so its kinetics means little for bulky precursors.", "network": "The steps were listed by rule: the loss of each ligand, the scissions of small fragments, chosen transfers of H and of ligands, and the ways to volatile products. A step outside that list may be faster. A metal complex or silane that any of our cycles doses is taken only in the pose in which it lands, even where a step makes it on the face. Some have a form that is lower by 0.2 to about 2 eV, so such a step can be far too slow. No step here joins C* to C2*, which can matter. ", "rates": "Harmonic transition-state theory, on the adsorbates' own modes less a saddle's lowest, with those under 50 cm⁻¹ raised to that, and ideal gases with their full entropy. There's no tunnelling, and equivalent paths count once. Diffusion and a molecule's landing in its adsorbed state are assumed to have no barrier. An atom joins or leaves a solid, with no barrier, as a bare adatom. On a flat face a lone one usually lies well above the solid, so the last ligand may leave more easily at a real step or island. A metal atom can also do so with one of the face's O, as at a kink, and in a further run with one halogen. Either can give etching, which may or may not be real. Where DFT's layers of a compound film's own elements, or of Al or Zn, gather into islands, atoms also pass straight between those and the solids, which can speed etching as well as growth, though a step's values are a lone adatom's. Other atoms first have to leave theirs.", "simulation": "Our own mean-field rate equations, with 15 sites a nm² and nothing fitted to measurements, ran from the clean face for up to 100 cycles. Residues can go on building up for thousands, so even a growth that isn't marked as still changing may later fall, or stop. By-products never return, one with a metal, Si or B but no C or H leaves no faster than its vapour pressure in that functional allows (where it isn't also a reactant, and the calculated solids and 100 Pa of O2 can make it up; RPBE's is often many powers of ten above the others', and can give false etching), and the face keeps its structure. In a cycle, residues stay on top and block the face, and a solid that their chemical potentials favour is only noted. The precursor was also run by itself, on the steps that all its cycles on this face share, and once more with its metal's carbides, nitrides, oxides and phosphides free to grow and one atomic layer of the film within reach. Any carbon of its own can also become graphite, with no barrier, in a third such run, and in no other. In those three its own O, and its N except on a nitride, are crowded as its other fragments are. No other solid has a surface of its own, so the model can miss the growth of an oxide that ends a real window. The cycles ended sooner only where they repeated exactly, or were very slow to integrate. Any others are marked as still changing if their deposit varied by over 5% plus 0.005 atoms a nm² in the last 30, unless they swing. A swing's mean can depend on the time steps. The metal and each calculated compound of the film's two elements can grow, with no barrier to nucleation or to mixing, though a bare metal atom reaches a compound only through its pure solid, and one atomic layer of the earlier film can react in each cycle, or in the whole of a reactant's run by itself. Many windows rest on that depth. Si or B that nothing takes up stays adsorbed, so its dose limits itself by assumption. Bare foreign adatoms that are under 1e-20 a site name no solid, unless the face also holds islands of them, or bare carbon chains.", "crowding": "A fragment's binding weakens as in DFT's layers of it, or of one with the same two or more atoms other than H, and steeply beyond the densest, which a small cell can make too sharp for a large ligand. Any other, and NH3, is raised by the layer's spreading pressure times its van der Waals footprint, and if it's volatile by at most its binding. Any attraction in DFT's layers is left out, unless single atoms gather into islands. A gas with a calculated vapour pressure counts as volatile above 1e-4 Pa, a sharp switch that can itself start or stop the growth. Only this cycle's own layers lend their curves, so another cycle on this face may crowd the same fragment differently. A molecule that may lie on top of the layer takes almost no room, so one that evaporates slowly can pile up past a layer. A metal complex's saddle is raised as its reactants are, and any other by the mean of its two sides. There are no hydrogen bonds between unlike species, so NH3 and H2O are hindered too much. In 5678 of our rev-vdW-DF2 calculations of a fragment or a saddle in a layer of another, made after this rule was chosen, the mean rise was 0.52 eV, and 0.80 eV by this rule, whose mean error was 0.50 eV (77% of the rises' mean size). 40% of those layers were of O, CO, Cl or F, and 75% on pure metals. A full layer can jam, since a step's products need their whole size in it, which can give a false lack of growth. Growth can be very sensitive to those sizes: making one residue 7% smaller cut one cycle's a hundredfold, and giving fragments that differ only in H their own sizes, in place of one, moved some onsets by over 200 K, in several functionals alike. The model also assumes that H crowds only H, that bare metal atoms crowd only each other, that a co-reactant's own O, N, halogen, Si, B, Al or Zn species crowd only each other (but for O beside a halide or oxide precursor), and that all the rest crowd each other. In DFT's layers those groups do crowd each other. The assumption stands in for a real layer's defects and for reactions on top of it, so the groups' amounts can add up to more than a real face holds. One further run has a single group."}, "checks_against_measurements": ["This model missed our pass mark against published processes (70% of each outcome right, and temperatures within 50 K, better than guessing their median and 75% in order). So did an earlier version, whose cases guided its changes. It ran at its own doses, on flat faces, and is fitted to no case, but wasn't built blind to any. Growth counted, self-limited or not, at any temperature that the paper tried, unless one foreign solid stayed favoured. The figures are rev-vdW-DF2's. Its new cases are too few for a pass. Of 6 processes that grew the metal, it grew it in 3, but all of those are just old cases with one more dose. In 6 that grew an oxide or a nitride, it grew no metal, but nothing else either. For 7 precursors, its temperatures of decomposition were a mean 219 K from the published ones (42% of the absolute temperature; +162 K with its sign), or 120 K (23%; +40 K) if their carbon can become graphite, against 85 K for guessing their median. Many of the published ones are only upper bounds, and one is disputed. On the old cases, which are no test of the changes, it grew the metal in 19 of the 24 that did (RPBE in 4, and rev-vdW-DF2 in 2 if every adsorbate crowds every other), and wrongly in 3 of the 11 that didn't. It was off by 78 K (16%; +58 K) in 18 lowest reported temperatures of growth, against 47 K for guessing, and by 267 K (50%; +255 K) in 8 of decomposition, or 126 K (24%; +37 K) with graphite, against 86 K. Temperatures outside 50 to 650 °C count as those ends, and without graphite 9 of the 15 precursors didn't decompose below 650 °C. Most of the processes that grew the metal burn the ligands of Ru, Rh or Ir, and none confirms the model's growth from a chloride, or of a silicide or an aluminide.", "Against the tabulated enthalpies of 26 whole reactions of 12 precursors (halides, carbonyls and RuO₄), for each molecule of precursor, the mean absolute error was 1.57 eV (47% of the mean size) in rev-vdW-DF2, 1.59 (47%) in r²SCAN+rVV10, 1.94 (57%) in optB88-vdW and 1.76 (52%) in RPBE. Every one was too far uphill in every method, so the methods' spread doesn't show this error. VASP repeated three of them in all but RPBE, and was a further 0.05 to 0.36 eV uphill (2% to 13% of the error). In rev-vdW-DF2, 93 differences between them of over 0.3 eV (5.1 on average) were 15% off, and 95% had the right sign. So rev-vdW-DF2 missed our pass mark (0.5 eV and 15%). For 3 that burn two precursors' ligands, the mean absolute error was 5.53 eV (8.9% of the mean size) in rev-vdW-DF2, 4.46 (7.1%) in r²SCAN+rVV10, 5.67 (9.1%) in optB88-vdW and 4.88 (7.8%) in RPBE. So rev-vdW-DF2 missed our pass mark (the same).", "Against 15 barriers of small molecules on Ru, Rh, Ir and NiAl, derived from measurements (three are those of functionals that match molecular beams, one of them RPBE), the mean absolute error was 0.41 eV (46% of the mean size) in rev-vdW-DF2, 0.50 (55%) in r²SCAN+rVV10, 0.35 (39%) in optB88-vdW and 0.16 (18%) in RPBE. On average rev-vdW-DF2 put the 7 from the gas 0.56 eV (77%) too low, the 5 splittings on the surface 0.29 eV (31%) too low and the 3 recombinations 0.28 eV (22%) too high. In rev-vdW-DF2, 29 differences between them of over 0.2 eV (0.87 on average) were 58% off, and 86% had the right sign. So rev-vdW-DF2 missed our pass mark (0.2 eV and 25%, with differences under 50% off and 85% right in sign). RPBE met it. Trends between faces are barely tested. No measured case had a halogen, a precursor or a large ligand, or was on Mo or a silicide.", "Against 9 binding energies of H, O and small molecules on Ru, Rh and Ir, derived from measurements, the mean absolute error was 0.33 eV (29% of the mean size) in rev-vdW-DF2, 0.49 (43%) in r²SCAN+rVV10, 0.33 (29%) in optB88-vdW and 0.29 (25%) in RPBE. In rev-vdW-DF2, all of them were too strong. RPBE's error is mostly that of NH₃ and two alkanes, which it binds too weakly or not at all. So rev-vdW-DF2 missed our pass mark (0.2 eV and 25%, with differences under 50% off and 85% right in sign). Trends between faces are barely tested. No measured case had a halogen, a precursor or a large ligand, or was on Mo or a compound."], "this_network": {"fragments": 64, "steps": {"with a saddle": 96, "with no saddle on their lowest proposed path": 1, "with an estimated top": 4, "dropped, since a fragment of theirs falls apart by itself": 1}, "layers": 12}, "how_steps_are_given": "All are for the bare face, and count from reactants that lie apart, so crowding changes them. A rate is the constant times each reactant's coverage, and a landing's is for one site at its dose's pressure. The lists of fastest steps rank only scissions, chosen transfers and desorption, and not additions or most other reverse steps, which may be faster.", "cycle": {"simulation": "rev-vdW-DF2's at 350 °C", "outcome": "self-limited growth, with solid C favoured; the precursor by itself deposits more if its residues can form NbC", "its last cycle's balance for each Nb atom, to two figures, without traces but with side reactions, which an endless supply of gas can make huge": "Nb(CH3)3Cl2(g) + Si3H8(g) → NbSi2(s) + SiCl2(g) + 1.5 C2H2(g) + 7 H2(g)", "route": "One closed route along that cycle's net flows, for one unit of NbSi2. Others run beside it, so its net reaction needn't be the balance.", "net": {"reaction": "Nb(CH3)3Cl2(g) + Si3H8(g) → NbSi2(s) + SiCl2(g) + 3/2 C2H2(g) + 7 H2(g)", "electronic energy, and free energy at 200, 300 and 400 °C with each gas at 1 bar, in eV": {"rev-vdW-DF2": [3.1, -1.68, -2.5, -3.34], "r²SCAN+rVV10": [4.09, -0.69, -1.52, -2.35], "optB88-vdW": [3.57, -1.2, -2.03, -2.86], "RPBE": [3.47, -1.3, -2.13, -2.97]}, "by_other_methods": {"about": "Enthalpy at 298 K, partly from measurement. The gases and the solid's free atoms are in each method, in Gaussians, with rev-vdW-DF2's vibrations. It has no spin–orbit coupling, whose lowering of a heavy atom would put deposition further downhill. No rate or simulation uses it. Against the tabulated enthalpies of 12 reductions of gaseous halides and oxides by H₂, the mean absolute error was 0.46 eV (20% of the mean size) in ωB97M-V, 0.55 (23%) in ωB97M(2) and 0.35 (15%) in CCSD(T). So ωB97M-V missed our pass mark (0.5 eV and 15%). On the 26 reactions by which the slabs' methods were checked, the mean absolute error was 0.72 eV (21% of the mean size) in ωB97M-V, 0.85 (25%) in ωB97M(2) and 0.32 (9.4%) in CCSD(T). On the 3 that burn ligands, the mean absolute error was 1.68 eV (2.7% of the mean size) in ωB97M-V, 1.68 (2.7%) in ωB97M(2) and 0.32 (2.1%) in CCSD(T) (on the 1 that gave a value). No scored case had Rh or Ir.", "enthalpy_at_25_°C_eV": {"CCSD(T)": 1.75, "ωB97M-V": 1.77, "ωB97M(2)": 1.95}}}, "doses": [{"dose": "Nb(CH3)3Cl2", "sum": "Nb(CH3)3Cl2(g) + 3 Si* → NbSi2(s) + SiCl2(g) + 3/2 C2H2(g) + 3 H2(g)", "steps": [{"step": "Nb(CH3)3Cl2(g) → Nb(CH3)3Cl2*", "rev-vdW-DF2": [-1.72, 0.0, 3.7, 3.7, 3.7], "r²SCAN+rVV10": [-1.68, 0.0, 3.7, 3.7, 3.7], "optB88-vdW": [-1.56, 0.0, 3.7, 3.7, 3.7], "RPBE": [0.41, 0.41, -9.9, -9.0, -8.2]}, {"step": "Nb(CH3)3Cl2* → Nb(CH3)2Cl2* + CH3*", "rev-vdW-DF2": [-1.55, 0.16, 11.4, 11.7, 11.9], "r²SCAN+rVV10": [-1.71, 0.17, 11.3, 11.7, 11.9], "optB88-vdW": [-1.53, 0.16, 11.4, 11.7, 11.9], "RPBE": [-1.63, 0.15, 11.6, 11.9, 12.1], "bonds_at_the_saddle": "Nb–C 3.10 Å", "log10_prefactor": 13.2}, {"step": "Nb(CH3)2Cl2* → Nb(CH3)Cl2* + CH3*", "note": "Its top isn't a converged saddle, but is held where a learned potential's was.", "rev-vdW-DF2": [-1.06, 0.02, 12.5, 12.6, 12.6], "r²SCAN+rVV10": [-1.36, 0.02, 12.5, 12.6, 12.6], "optB88-vdW": [-1.02, 0.01, 12.7, 12.7, 12.7], "RPBE": [-1.37, 0.01, 12.7, 12.7, 12.7], "log10_prefactor": 12.8}, {"step": "Nb(CH3)Cl2* → Nb(CH3)Cl* + Cl*", "rev-vdW-DF2": [-0.02, 0.52, 7.6, 8.5, 9.2], "r²SCAN+rVV10": [0.04, 0.71, 5.6, 6.9, 7.8], "optB88-vdW": [0.04, 0.55, 7.3, 8.3, 9.0], "RPBE": [-0.12, 0.46, 8.2, 9.1, 9.7], "bonds_at_the_saddle": "Nb–Cl 3.41 Å", "log10_prefactor": 13.1}, {"step": "Nb(CH3)Cl* → NbCl* + CH3*", "rev-vdW-DF2": [-0.58, 0.57, 7.2, 8.3, 9.0], "r²SCAN+rVV10": [-0.67, 0.68, 6.0, 7.3, 8.2], "optB88-vdW": [-0.57, 0.53, 7.6, 8.6, 9.3], "RPBE": [-0.64, 0.5, 7.9, 8.9, 9.5], "bonds_at_the_saddle": "Nb–C 3.50 Å", "log10_prefactor": 13.3}, {"step": "NbCl* → Nb* + Cl*", "rev-vdW-DF2": [0.78, 1.2, -0.6, 1.6, 3.2], "r²SCAN+rVV10": [0.58, 1.29, -1.5, 0.9, 2.6], "optB88-vdW": [0.82, 1.22, -0.8, 1.4, 3.0], "RPBE": [1.02, 1.38, -2.5, 0.1, 1.9], "bonds_at_the_saddle": "Nb–Cl 3.40 Å", "log10_prefactor": 12.2}, {"step": "CH3* → CH2* + H*", "times": "3", "rev-vdW-DF2": [0.09, 0.91, 4.4, 5.9, 6.9], "r²SCAN+rVV10": [0.06, 0.94, 4.1, 5.6, 6.7], "optB88-vdW": [0.11, 0.94, 4.1, 5.6, 6.7], "RPBE": [0.25, 0.93, 4.2, 5.7, 6.7], "bonds_at_the_saddle": "C–H 1.76 Å", "log10_prefactor": 13.9}, {"step": "CH2* → CH* + H*", "times": "3", "rev-vdW-DF2": [-0.16, 0.54, 8.4, 9.2, 9.8], "r²SCAN+rVV10": [-0.18, 0.64, 7.4, 8.4, 9.1], "optB88-vdW": [-0.17, 0.58, 8.0, 8.9, 9.5], "RPBE": [-0.1, 0.6, 7.8, 8.7, 9.4], "bonds_at_the_saddle": "C–H 1.62 Å", "log10_prefactor": 14.0}, {"step": "2 CH* → C2H2*", "times": "3/2", "rev-vdW-DF2": [0.37, 1.13, 1.4, 3.5, 5.0], "r²SCAN+rVV10": [0.37, 1.32, -0.6, 1.9, 3.6], "optB88-vdW": [0.4, 1.22, 0.5, 2.7, 4.3], "RPBE": [0.22, 1.16, 1.1, 3.3, 4.8], "bonds_at_the_saddle": "C–C 1.82 Å", "log10_prefactor": 13.4}, {"step": "C2H2* → C2H2(g)", "times": "3/2", "rev-vdW-DF2": [2.67, 2.67, -10.6, -5.8, -2.4], "r²SCAN+rVV10": [2.96, 2.96, -13.6, -8.3, -4.5], "optB88-vdW": [2.61, 2.61, -9.9, -5.2, -1.9], "RPBE": [2.07, 2.07, -4.2, -0.5, 2.1], "log10_prefactor": 17.8}, {"step": "Cl* + Si* → SiCl*", "rev-vdW-DF2": [0.1, 0.79, 4.6, 6.1, 7.1], "r²SCAN+rVV10": [0.1, 1.0, 2.4, 4.3, 5.5], "optB88-vdW": [0.16, 0.87, 3.8, 5.4, 6.5], "RPBE": [0.0, 0.83, 4.2, 5.8, 6.8], "bonds_at_the_saddle": "Si–Cl 2.62 Å", "log10_prefactor": 13.0}, {"step": "SiCl* + Cl* → SiCl2*", "rev-vdW-DF2": [0.88, 1.09, 1.5, 3.5, 4.9], "r²SCAN+rVV10": [0.96, 1.26, -0.4, 2.0, 3.6], "optB88-vdW": [0.76, 1.07, 1.7, 3.7, 5.1], "RPBE": [0.69, 0.96, 2.9, 4.7, 5.9], "bonds_at_the_saddle": "Si–Cl 2.34 Å", "log10_prefactor": 13.1}, {"step": "SiCl2* → SiCl2(g)", "rev-vdW-DF2": [2.05, 2.05, -4.3, -0.7, 1.8], "r²SCAN+rVV10": [2.34, 2.34, -7.4, -3.3, -0.4], "optB88-vdW": [2.02, 2.02, -4.0, -0.4, 2.0], "RPBE": [1.42, 1.42, 2.5, 4.9, 6.5], "log10_prefactor": 17.3}, {"step": "2 H* → H2*", "times": "3", "note": "Its top is the highest of several saddles.", "rev-vdW-DF2": [0.68, 1.35, -0.7, 1.9, 3.7], "r²SCAN+rVV10": [0.78, 1.51, -2.5, 0.4, 2.5], "optB88-vdW": [0.68, 1.31, -0.3, 2.2, 4.0], "RPBE": [0.61, 1.27, 0.1, 2.6, 4.3], "bonds_at_the_saddle": "H–H 0.77 Å", "log10_prefactor": 13.7}, {"step": "H2* → H2(g)", "times": "3", "rev-vdW-DF2": [0.23, 0.23, 13.0, 13.1, 13.1], "r²SCAN+rVV10": [0.3, 0.3, 12.4, 12.8, 13.1], "optB88-vdW": [0.16, 0.16, 13.0, 13.1, 13.1], "RPBE": [0.02, 0.02, 13.0, 13.1, 13.1], "log10_prefactor": 15.1}, {"step": "Nb* → Nb(s)", "reaction_energy_eV": {"rev-vdW-DF2": -0.3, "r²SCAN+rVV10": 0.05, "optB88-vdW": -0.34, "RPBE": -0.16}}, {"step": "1/2 Nb(s) + Si* → 1/2 NbSi2(s)", "times": "2", "reaction_energy_eV": {"rev-vdW-DF2": -0.68, "r²SCAN+rVV10": -0.78, "optB88-vdW": -0.56, "RPBE": -0.66}}]}, {"dose": "Si3H8", "sum": "Si3H8(g) → 4 H2(g) + 3 Si*", "steps": [{"step": "Si3H8(g) → Si3H8*", "rev-vdW-DF2": [-1.53, 0.0, 4.9, 4.9, 4.8], "r²SCAN+rVV10": [-1.59, 0.0, 4.9, 4.9, 4.8], "optB88-vdW": [-1.12, 0.0, 4.9, 4.9, 4.8], "RPBE": [-0.16, 0.0, 0.8, 0.4, 0.3]}, {"step": "Si3H8* → SiH3SiH2SiH2* + H*, with no saddle by assumption", "note": "Many starts of Si3H8* fell apart as they relaxed on the learned potential PET-MAD, so the simulation lets it split and rejoin with no saddle, beside any path that has one. DFT didn't test that.", "reaction_energy_eV": {"rev-vdW-DF2": -0.78, "r²SCAN+rVV10": -0.89, "optB88-vdW": -0.91, "RPBE": -0.79}}, {"step": "SiH3SiH2SiH2* → SiH3SiH2* + SiH2*", "rev-vdW-DF2": [-0.6, 0.37, 9.9, 10.6, 11.1], "r²SCAN+rVV10": [-0.63, 0.43, 9.3, 10.1, 10.7], "optB88-vdW": [-0.29, 0.41, 9.4, 10.2, 10.8], "RPBE": [-0.53, 0.26, 11.0, 11.6, 11.9], "bonds_at_the_saddle": "Si–Si 2.73 Å", "log10_prefactor": 13.9}, {"step": "SiH3SiH2* → SiH2* + SiH3*", "rev-vdW-DF2": [-0.34, 0.84, 4.1, 5.8, 6.9], "r²SCAN+rVV10": [-0.31, 0.93, 3.2, 5.0, 6.2], "optB88-vdW": [-0.48, 0.59, 6.8, 8.0, 8.8], "RPBE": [-0.38, 0.87, 3.8, 5.5, 6.6], "bonds_at_the_saddle": "Si–Si 3.87 Å", "log10_prefactor": 13.2}, {"step": "SiH3* → SiH2* + H*", "rev-vdW-DF2": [-0.4, 0.15, 12.4, 12.5, 12.6], "r²SCAN+rVV10": [-0.42, 0.2, 11.9, 12.1, 12.3], "optB88-vdW": [-0.23, 0.34, 10.4, 10.9, 11.2], "RPBE": [-0.38, 0.17, 12.2, 12.3, 12.5], "bonds_at_the_saddle": "Si–H 2.27 Å", "log10_prefactor": 13.9}, {"step": "SiH2* → SiH* + H*", "times": "3", "rev-vdW-DF2": [-0.38, 0.03, 13.0, 13.1, 13.1], "r²SCAN+rVV10": [-0.47, 0.01, 13.0, 13.1, 13.1], "optB88-vdW": [-0.39, 0.04, 13.0, 13.1, 13.1], "RPBE": [-0.31, 0.08, 12.7, 12.8, 12.8], "bonds_at_the_saddle": "Si–H 1.97 Å", "log10_prefactor": 13.3}, {"step": "SiH* → Si* + H*", "times": "3", "rev-vdW-DF2": [0.01, 0.75, 6.1, 7.4, 8.3], "r²SCAN+rVV10": [0.0, 0.91, 4.4, 6.0, 7.1], "optB88-vdW": [-0.05, 0.79, 5.7, 7.1, 8.1], "RPBE": [0.01, 0.77, 5.9, 7.2, 8.2], "bonds_at_the_saddle": "Si–H 1.95 Å", "log10_prefactor": 14.0}, {"step": "2 H* → H2*", "times": "4", "values": "as above"}, {"step": "H2* → H2(g)", "times": "4", "values": "as above"}]}]}, "competing_reactions": {"fastest_steps_of_each_reactant_and_ligand": {"Nb(CH3)3Cl2*": [{"step": "Nb(CH3)3Cl2* → Nb(CH3)2Cl2* + CH3*", "values": "as above"}, {"step": "Nb(CH3)3Cl2* → Nb(CH3)3Cl* + Cl*", "rev-vdW-DF2": [-0.61, 0.26, 10.9, 11.4, 11.7], "r²SCAN+rVV10": [-0.8, 0.27, 10.9, 11.3, 11.7], "optB88-vdW": [-0.46, 0.27, 10.9, 11.3, 11.7], "RPBE": [-0.93, 0.19, 11.7, 12.0, 12.3], "bonds_at_the_saddle": "Nb–Cl 3.38 Å", "log10_prefactor": 13.7}, {"step": "Nb(CH3)3Cl2* → Nb(CH2)(CH3)2Cl2* + H*", "rev-vdW-DF2": [-0.79, 0.49, 9.0, 9.7, 10.2], "r²SCAN+rVV10": [-0.95, 0.53, 8.6, 9.3, 9.9], "optB88-vdW": [-0.72, 0.5, 8.9, 9.6, 10.1], "RPBE": [-1.09, 0.51, 8.7, 9.5, 10.0], "bonds_at_the_saddle": "C–H 1.76 Å", "log10_prefactor": 14.0}, {"step": "Nb(CH3)3Cl2* → Nb(CH3)3Cl2(g)", "rev-vdW-DF2": [1.72, 1.72, 4.0, 7.0, 9.1], "r²SCAN+rVV10": [1.68, 1.68, 4.4, 7.4, 9.4], "optB88-vdW": [1.56, 1.56, 5.6, 8.4, 10.2], "RPBE": [-0.41, 0.0, 13.0, 13.1, 13.1], "log10_prefactor": 22.1}], "Si3H8*": [{"step": "Si3H8* → SiH3SiH2* + SiH3*", "note": "Its lowest proposed path had no saddle. Any further barrier is the height of a pose on that path over the lowest one.", "rev-vdW-DF2": [-0.98, 0.0, 13.0, 13.1, 13.1], "r²SCAN+rVV10": [-1.1, 0.0, 13.0, 13.1, 13.1], "optB88-vdW": [-0.96, 0.0, 13.0, 13.1, 13.1], "RPBE": [-0.93, 0.0, 12.9, 13.0, 13.1], "log10_prefactor": 13.1}, {"step": "Si3H8* → SiH3SiH2SiH2* + H*", "rev-vdW-DF2": [-0.78, 0.03, 13.0, 13.0, 13.0], "r²SCAN+rVV10": [-0.89, 0.04, 12.8, 12.9, 12.9], "optB88-vdW": [-0.91, 0.05, 12.7, 12.8, 12.8], "RPBE": [-0.79, 0.04, 12.9, 12.9, 12.9], "bonds_at_the_saddle": "Si–H 1.94 Å", "log10_prefactor": 13.2}, {"step": "Si3H8* → SiH3SiHSiH3* + H*", "rev-vdW-DF2": [-0.73, 0.19, 11.2, 11.6, 11.8], "r²SCAN+rVV10": [-0.85, 0.13, 12.0, 12.2, 12.3], "optB88-vdW": [-0.75, 0.23, 10.9, 11.3, 11.6], "RPBE": [-0.91, 0.2, 11.2, 11.5, 11.8], "bonds_at_the_saddle": "Si–H 1.58 Å", "log10_prefactor": 13.3}, {"step": "Si3H8* → Si3H8(g)", "rev-vdW-DF2": [1.53, 1.53, 2.6, 5.5, 7.5], "r²SCAN+rVV10": [1.59, 1.59, 1.9, 4.9, 7.0], "optB88-vdW": [1.12, 1.12, 6.9, 9.1, 10.5], "RPBE": [0.16, 0.16, 13.0, 13.1, 13.1], "log10_prefactor": 18.9}], "CH3*": [{"step": "CH3* → CH2* + H*", "values": "as above"}, {"step": "CH3* → CH3(g)", "rev-vdW-DF2": [2.55, 2.55, -9.3, -4.8, -1.7], "r²SCAN+rVV10": [2.52, 2.52, -8.9, -4.5, -1.4], "optB88-vdW": [2.48, 2.48, -8.6, -4.2, -1.1], "RPBE": [2.03, 2.03, -3.7, -0.2, 2.3], "log10_prefactor": 17.7}]}, "the_precursor_alone": {"gases_given_off_less_taken_up_per_nm2": {"H2(g)": 12, "Nb(CH3)3Cl2(g)": -3.5, "C2H2(g)": 2.4, "HCl(g)": 0.98, "SiCl2(g)": 0.75, "NbCl4(g)": 0.12, "C2H4(g)": 0.086}, "left_on_each_nm2": {"SiCl*": 2.7, "CHC*": 1.9, "Cl*": 1.2, "C2*": 0.81, "Si*": 0.59, "SiCH3*": 0.14}, "one_of_its_routes": "3/7 NbSi2(s) + Nb(CH3)3Cl2(g) → 2/7 Nb5Si3(s) + 3/2 C2H2(g) + 3 H2(g) + 2 Cl*", "steps": [{"step": "Nb(CH3)3Cl2(g) → Nb(CH3)3Cl2*", "values": "as above"}, {"step": "Nb(CH3)3Cl2* → Nb(CH3)2Cl2* + CH3*", "values": "as above"}, {"step": "Nb(CH3)2Cl2* → Nb(CH3)Cl2* + CH3*", "values": "as above"}, {"step": "Nb(CH3)Cl2* → Nb(CH3)Cl* + Cl*", "values": "as above"}, {"step": "Nb(CH3)Cl* → NbCl* + CH3*", "values": "as above"}, {"step": "NbCl* → Nb* + Cl*", "values": "as above"}, {"step": "CH3* → CH2* + H*", "times": "3", "values": "as above"}, {"step": "CH2* → CH* + H*", "times": "3", "values": "as above"}, {"step": "2 CH* → C2H2*", "times": "3/2", "values": "as above"}, {"step": "C2H2* → C2H2(g)", "times": "3/2", "values": "as above"}, {"step": "2 H* → H2*", "times": "3", "values": "as above"}, {"step": "H2* → H2(g)", "times": "3", "values": "as above"}, {"step": "Nb* → Nb(s)", "values": "as above"}, {"step": "5/7 NbSi2(s) → 1/7 Nb5Si3(s) + Si*", "times": "2", "reaction_energy_eV": {"rev-vdW-DF2": 0.27, "r²SCAN+rVV10": 0.28, "optB88-vdW": 0.15, "RPBE": 0.23}}, {"step": "1/2 Nb(s) + Si* → 1/2 NbSi2(s)", "times": "2", "values": "as above"}]}, "by_thermodynamics": {"Nb(CH3)3Cl2": {"reaction": "5/6 NbSi2(s) + Nb(CH3)3Cl2(g) → 11/6 NbC(s) + 7/6 SiC(s) + 1/2 SiCl4(g) + 9/2 H2(g)", "electronic energy, and free energy at 200, 300 and 400 °C with each gas at 1 bar, in eV": {"rev-vdW-DF2": [-1.34, -3.97, -4.34, -4.73], "r²SCAN+rVV10": [-1.01, -3.64, -4.01, -4.39], "optB88-vdW": [-1.41, -4.04, -4.41, -4.79], "RPBE": [0.0, -2.62, -3.0, -3.38]}}, "Si3H8": {"reaction": "Si3H8(g) → 3 Si(s) + 4 H2(g)", "electronic energy, and free energy at 200, 300 and 400 °C with each gas at 1 bar, in eV": {"rev-vdW-DF2": [-0.87, -2.29, -2.55, -2.82], "r²SCAN+rVV10": [-0.72, -2.15, -2.41, -2.68], "optB88-vdW": [-0.78, -2.2, -2.47, -2.74], "RPBE": [-0.21, -1.63, -1.89, -2.16]}}}, "decomposition_in_the_gas": {"method": "Single points in Gaussian bases in our DFT code, on PBE0-D3(BJ) structures, for the single steps that a search with the learned potential OrbMol-v2 found likeliest. Saddles have transition-state theory's rates, and bonds that break without one a ceiling, from rejoining at every collision. Surfaces, chains and routes of several steps aren't counted, and can be far faster. Against 5 measured rates of silanes' and aluminium alkyls' eliminations at high pressure, the rates were off by a mean factor of 18.1 in ωB97M-V, 19.8 in PBE0-D3(BJ) and 86.0 in r²SCAN-D4. So ωB97M-V missed our pass mark (tenfold, with differences under 50% off and 85% right in sign). No transition metal's rate was checked, nor the slowing at low pressure. These rates aren't in the simulation.", "Nb(CH3)3Cl2": {"fastest_at_400_°C": "Nb(CH3)3Cl2 → Nb(CH3)2Cl2 + CH3", "doubts": ["The total lacks Nb(CH3)3Cl2 → Nb(CH3)Cl2 + C2H6, which has no rate but may be faster."], "log10 of a ceiling on the calculated channels' forward rate per second at 200, 300 and 400 °C": {"ωB97M-V": [-1.5, 2.0, 4.1], "PBE0-D3(BJ)": [-1.5, 2.0, 4.1], "r²SCAN-D4": [-1.4, 2.1, 4.1], "ωB97M(2)": [-2.2, 1.2, 3.6], "CCSD(T)": [-1.9, 1.4, 3.7]}}, "Si3H8": {"fastest_at_400_°C": "Si3H8 → SiH3SiH + SiH4", "log10 of a ceiling on the calculated channels' forward rate per second at 200, 300 and 400 °C": {"ωB97M-V": [-6.4, -2.3, 0.6], "PBE0-D3(BJ)": [-8.8, -4.2, -1.2], "r²SCAN-D4": [-8.9, -4.2, -1.1], "ωB97M(2)": [-6.9, -2.7, 0.2], "CCSD(T)": [-7.0, -2.7, 0.2]}}}}, "simulated_growth": {"about": "Simulated every 25 °C. Growth is the metal's atoms a nm² in the last cycle, and counts from 0.15. That deposit may then still be changing, by tenfold or more. What one reactant deposits otherwise is named at about that share, and etching is a net loss of the metal. Such rates assume an endless supply of gas. Self-limited growth needn't be saturated, since the cycle may clear the residues that stop a reactant by itself. A window is where growth is self-limited, the metal's share of the deposit is within 9 at.% of the film's, the precursor doesn't go on depositing with its residues, and no foreign solid is named. One is named only if it's favoured at the end of every dose (in unlimited growth, of the precursor's), among the elements and the incomplete set of compounds, nearly all binary, that were calculated. The face also has to hold over one atom a nm² of each of its foreign elements, even if only in whole ligands, so a solid may be favoured within a window too. Of several, the one that gains most for each of its atoms is named, though another may be more stable. All four functionals put every checked deposition from a halide, a carbonyl or RuO4 too far uphill, by about half of its enthalpy's mean size, so a lack of growth, or etching, may be false even where they agree.", "doubt": "Any metal from the precursor by itself grows at this compound face's rates, though it would soon cover the face, so such growth may be false. The precursor's carbon has no sink in the model's main runs, so any that stays shuts the face, and limits the growth by assumption. A lack of deposition by the precursor alone, or a window's upper end, is therefore no sign that it's stable. Near or below the simulated amounts of Si*, DFT's layers rebuild the face or react, so their saturation is unsure, and a real face may go on reacting.", "rev-vdW-DF2": {"Nb in a cycle": [0.014, 0.023, 0.022, 0.073, 0.33, 0.89, 2.0], "Si in a cycle": [0.028, 0.045, 0.044, 0.15, 0.66, 1.8, 4.1], "Nb from the precursor alone, with no sink for its carbon": [0, 0.017, 0.015, 0.03, 0, 0.0051, 0.0069], "the same if its residues can form solids": [0, 0.017, 0.025, 0.038, 0.15, 0.45, 1.3], "Nb from the precursor alone, if its residues can form solids, and its carbon graphite, with no barrier": [0, 0.017, 0, 0.019, 0.2, 1.1, 4.1], "still_changing_in_the_last_cycle": "125 to 150 °C", "earlier_cycles_that_did_grow_where_the_last_doesn't,_if_ten_or_more": {"150 °C": 10, "175 °C": 10}, "C left in broken ligands by its first dose": [5.2, 6.1, 6.7, 6.9, 6.8, 6.3, 5.5], "at_250_°C_where_the_cycles_give_no_growth": {"left_on_each_nm2": {"Si*": 11, "CHC*": 3.9, "SiCH3*": 1.3, "H*": 0.14}, "most_limiting_step": "C2H2* → C2H2(g), in the dose and purge of Nb(CH3)3Cl2. Its barrier on the bare face is 2.67 eV. Made ten times faster both ways, it raises the growth a few cycles later from 0.073 to 0.42, the most of 25 tried that pile up no residue."}}, "r²SCAN+rVV10": {"°C": [100, 150, 200, 250, 300, 350, 400], "Nb in a cycle": [0, 0.022, 0.019, 0.016, 0.044, 0.19, 0.57], "Si in a cycle": [0, 0.044, 0.038, 0.032, 0.088, 0.39, 1.1], "Nb from the precursor alone, with no sink for its carbon": [0, 0.01, 0, 0.013, 0.018, 0, 0], "the same if its residues can form solids": [0, 0.01, 0, 0.026, 0.024, 0.073, 0.26], "Nb from the precursor alone, if its residues can form solids, and its carbon graphite, with no barrier": [0, 0.01, 0, 0.021, 0.0096, 0.13, 0.66], "still_changing_in_the_last_cycle": "150 to 200 °C", "C left in broken ligands by its first dose": [4.7, 5.1, 5.6, 6.7, 6.6, 6.5, 6.2], "at_325_°C_where_the_cycles_give_no_growth": {"left_on_each_nm2": {"Si*": 14, "CHC*": 3.8, "SiCH3*": 0.73, "H*": 0.066}, "most_limiting_step": "C2H2* → C2H2(g), in the dose and purge of Nb(CH3)3Cl2. Its barrier on the bare face is 2.96 eV. Made ten times faster both ways, it raises the growth a few cycles later from 0.089 to 0.55, the most of 27 tried that pile up no residue."}}, "optB88-vdW": {"°C": [100, 150, 200, 250, 300, 350, 400], "Nb in a cycle": [0.014, 0.0075, 0.015, 0.075, 0.23, 0.59, 1.3], "Si in a cycle": [0.029, 0.015, 0.031, 0.15, 0.46, 1.2, 2.5], "Nb from the precursor alone, with no sink for its carbon": [0, 0.019, 0.009, 0.02, 0, 0, 0], "the same if its residues can form solids": [0, 0.019, 0.023, 0.024, 0.083, 0.23, 0.66], "Nb from the precursor alone, if its residues can form solids, and its carbon graphite, with no barrier": [0, 0.019, 0.015, 0.022, 0.15, 0.73, 2.5], "still_changing_in_the_last_cycle": "125 to 150 °C", "C left in broken ligands by its first dose": [4.6, 5.6, 6.5, 7.0, 6.7, 6.1, 5.5], "at_275_°C_where_the_cycles_give_no_growth": {"left_on_each_nm2": {"Si*": 11, "CHC*": 3.7, "SiCH3*": 1.3}, "most_limiting_step": "C2H2* → C2H2(g), in the dose and purge of Nb(CH3)3Cl2. Its barrier on the bare face is 2.61 eV. Made ten times faster both ways, it raises the growth a few cycles later from 0.14 to 0.53, the most of 21 tried that pile up no residue."}}, "RPBE": {"°C": [100, 150, 200, 250, 300, 350, 400], "Nb in a cycle": [0, 0, 0, 0, 0, 0, 0], "Si in a cycle": [0, 0, 0, 0, 0, 0, 0], "Nb from the precursor alone, with no sink for its carbon": [0, 0, 0, 0, 0, 0, 0], "Nb from the precursor alone, if its residues can form solids, and its carbon graphite, with no barrier": [0, 0, 0, 0, 0, 0, 0], "C left in broken ligands by its first dose": [0, 0, 0, 0, 0, 0, 0], "at_400_°C_where_the_cycles_give_no_growth": {"left_on_each_nm2": {"Si*": 14}, "most_limiting_step": "Nb(CH3)3Cl2* → Nb(CH3)3Cl* + Cl*, in the dose and purge of Nb(CH3)3Cl2. Its barrier on the bare face is 0.19 eV. Made ten times faster both ways, it raises the growth a few cycles later from 3.1e-08 to 1e-07, the most of 31 tried that pile up no residue."}}, "rev-vdW-DF2, if every adsorbate crowds every other": {"50 to 150 °C": "no growth of NbSi2, with solid SiC favoured", "175 to 275 °C": "no growth of NbSi2", "300 to 650 °C": "no growth of NbSi2; the precursor by itself deposits more if its residues can form NbC"}, "rev-vdW-DF2, if a metal atom can join or leave the film with one halogen, as at a kink": {"50 to 250 °C": "no growth of NbSi2, with solid SiC favoured", "275 to 300 °C": "self-limited growth, with solid C favoured", "325 to 375 °C": "self-limited growth, with solid C favoured; the precursor by itself deposits more if its residues can form NbC", "400 °C": "self-limited growth, with solid SiC favoured; the precursor by itself deposits more if its residues can form NbC", "425 to 650 °C": "self-limited growth, with solid C favoured; the precursor by itself deposits more if its residues can form NbC"}}, "one_simulated_cycle": {"about": "Only the largest amounts are given.", "doses": [{"dose": "Nb(CH3)3Cl2", "gases_given_off_less_taken_up": {"H2(g)": 2.8, "C2H2(g)": 1.1, "Nb(CH3)3Cl2(g)": -0.89, "SiCl2(g)": 0.89}, "left_after_its_purge": {"Si*": 12, "CHC*": 3.3, "C2*": 0.33}, "change_in_solids": {"NbSi2(s)": 0.89}}, {"dose": "Si3H8", "gases_given_off_less_taken_up": {"H2(g)": 3.4, "Si3H8(g)": -0.89, "C2H2(g)": 0.17, "C2H4(g)": 0.033}, "left_after_its_purge": {"Si*": 14, "CHC*": 3.1, "C2*": 0.28}, "change_in_solids": {}}]}, "simulated_window_up_to_400_°C": {"rev-vdW-DF2": "none", "r²SCAN+rVV10": "none", "optB88-vdW": "none", "RPBE": "none", "agreement": "No functional has one.", "rev-vdW-DF2, if every adsorbate crowds every other": "none", "rev-vdW-DF2, if a metal atom can join or leave the film with one halogen, as at a kink": "none", "self-limited growth, without the window's other conditions": {"rev-vdW-DF2": "275 to 400 °C", "r²SCAN+rVV10": "350 to 400 °C", "optB88-vdW": "300 to 400 °C", "RPBE": "none"}}}